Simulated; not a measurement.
{"formula": "Hf2Co3Zn2", "space_group": "C2/m", "property": "electric field gradients and quadrupole couplings", "method": {"name": "r²SCAN", "program": "dft", "known_error": "In our tests on 74 crystals, none a known magnet or with a U, 83 quadrupole couplings lay typically 10% from the measured ones, but small ones can be far off, and in four salts with nearly degenerate d orbitals Fe's Mössbauer splittings were mostly 1.6 to 3 times too large."}, "notes": ["The gradients are for atoms at rest. Vzz is the tensor's principal value of largest size. A coupling is the size of eQVzz/h, for the isotope's tabulated quadrupole moment Q (Stone, IAEA, INDC(NDS)-0833, 2021). A site's number counts its element's sites in the structure's order.", "Spin–orbit coupling is left out, which can move the gradients at and beside Hf. In our tests it moved some heavy elements' by next to nothing, and Bi's in Bi₂Se₃ by over half.", "The gradients are those of the magnetic state, whose order, uneven filling of the orbitals or slight distortion can give a site a gradient or an asymmetry that the structure's symmetry forbids. Where it makes a site's atoms differ, the largest is given. An NQR line leaves out the hyperfine field of that order, which would split it.", "The remaining notes are on the crystal's structure and ground state.", "r²SCAN puts the magnetic metals Cr, Fe and Co too low in energy beside many of their compounds, so one that has been made can seem unstable, most of all where that element is among its competing phases.", "r²SCAN can give a metal moments that are too large, or that the real one lacks, and can choose the wrong order."], "caution": "Some of these results are doubtful; see the notes after them.", "structure": {"cell": {"a": 7.494, "b": 4.353, "c": 6.798, "beta": 114.37}, "sites": [["Hf", "4i", 0.2759, 0, 0.8455], ["Co", "2a", 0, 0, 0], ["Co", "4i", 0.4446, 0, 0.3015], ["Zn", "4i", 0.1467, 0, 0.401]], "relaxed_in": "r²SCAN", "starting_structure": "a calculated one from the Alexandria database"}, "values": {"sites": {"Hf": {"Vzz_1e21_V_per_m2": 9.85, "asymmetry": 0.17, "isotope": "177Hf", "quadrupole_coupling_size_MHz": 802, "highest_NQR_line_MHz": 171}, "Co1": {"Vzz_1e21_V_per_m2": -0.57, "asymmetry": 0.49, "Vzz_axis": "towards a neighbouring Zn", "isotope": "59Co", "quadrupole_coupling_size_MHz": 5.82, "highest_NQR_line_MHz": 1.22}, "Co2": {"Vzz_1e21_V_per_m2": 2.05, "asymmetry": 0.03, "Vzz_axis": "towards a neighbouring Co", "isotope": "59Co", "quadrupole_coupling_size_MHz": 20.8, "highest_NQR_line_MHz": 4.47}, "Zn": {"Vzz_1e21_V_per_m2": 1.66, "asymmetry": 0.36, "isotope": "67Zn", "quadrupole_coupling_size_MHz": 4.89, "highest_NQR_line_MHz": 1.43}}}, "ground_state": {"method": "r²SCAN", "program": "dft", "energy_above_hull_meV_per_atom": 28, "magnetic_order": "ferromagnetic"}, "notes_on_the_results": {"notes": ["By Löwdin's projections, Co1's d orbitals hold 7.85 electrons, and dxy + dx²−y² − (dxz + dyz)/2 − dz² is −0.03, with z along the axis of Vzz; Co2's d orbitals hold 7.87 electrons, and dxy + dx²−y² − (dxz + dyz)/2 − dz² is +0.16, with z along the axis of Vzz. These counts move charge from anions to cations, so they compare only between sites with like neighbours, and to about 0.03 electron. A positive imbalance makes Vzz more positive, but uneven p orbitals, which aren't counted, often outweigh it.", "At Hf and Zn, a coarser mesh of k-points may change the gradient by up to a quarter, or by 0.04 × 10²¹ V/m² where it is small."]}, "run_times": {"this_property": ["r²SCAN single point with electric field gradients, 2 runs (7 atoms, spin-polarised): 58 s (1,800 k-points) and 4.4 min (3,971 k-points) on 16 vCPUs.", "r²SCAN single point (7 atoms, 900 k-points, spin-polarised): 80 s on 16 vCPUs (Intel Xeon).", "Together these used 1.8 vCPU-hours."]}}